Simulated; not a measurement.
{"title": "Electromigration barriers: the Si adatom on reconstructed RhSi(001)", "crystal": {"formula": "RhSi", "structure": "MnP type", "space group": "Pnma (62)", "r²SCAN conventional cell's edges in Å, and its angles": [5.544, 3.09, 6.379, 90.0, 90.0, 90.0]}, "face": "A bare cut that is reconstructed in two of its own cells, with periods of 6.2 and 5.5 Å, at 0° and 90° to [010]. That is the lowest such form that was found, 0.18 J/m² under the relaxed ideal cut in r²SCAN, without spin. The learned potentials PET-MAD and PET-OMat, and our earlier runs of defects on this face, proposed such forms, and DFT relaxed the likely ones. A wider reconstruction, or another cut or composition, may be lower still. It has Si outermost. The face was chosen before that search, among relaxed ideal cuts. Of this plane's 4 cuts this was the lowest in r²SCAN, at the exact composition. Those cuts are all between whole layers. A face with only part of its top layer wasn't among them, and can be lower.", "method": "Plane-wave PAW DFT, in a periodic slab of 96 atoms, 8.7 Å thick, with its lowest layers held, about 15 Å of vacuum and a dipole correction, at the perfect crystal's lattice at 0 K, with no spin–orbit coupling or zero-point energy. The learned potential PET-MAD proposed the starting structures, and gives none of the values. Structures and vibrations are r²SCAN's, without spin, with 0.25 eV of Gaussian smearing and k-points about 0.25 Å⁻¹ apart. Energies are single points on an interpolated mesh that is twice as fine, extrapolated from 0.15 eV of smearing to none, each with a search for lower electronic and magnetic states at 0.25 Å⁻¹. PBEsol and RPBE take those structures, scaled to their own volumes of the crystal. The smooth cutoff's middle is 450 eV in r²SCAN and 360 eV in the others. The vibrations of form 2 and the saddle of hop 6 were run separately, in 9 minutes on an H100, and aren't among its listed runs.", "lab_check": "This method missed its lab check. The main method differed from 11 measured barriers of a metal's own adatom, on faces of Al, Cu, Ir, Rh and W, by 22% on average (9 too high), and gave no value for 1 more. Our limit for passing is 20%. Vacancies, formation energies and compounds' faces are unchecked.", "our_tests": "In r²SCAN, on pure metals, larger slabs moved 47 defects' easiest barriers on average by 5% of their mean size (0.29 eV at most, and 8 by over 10%), their formation energies by 10% (0.22 eV, and 22), and 39 activation energies by 4% (0.28 eV, and 7). Denser k-points moved barriers and activation energies by under 1% on average, and δD's prefactor by up to twofold. Compounds' faces weren't tested so. A search can miss a lower form or route. ", "about": "As this defect travels it carries 1 Si atom with it. A migration barrier is the highest saddle of the lowest route found on which the defect advances without end, over the lowest form that has the same atoms, which needn't lie on that route. How much it carries depends on its number too, so the activation energy adds its formation energy, with atoms taken from or given to the bulk. That is an effective energy at 300 °C, with the chemical potentials that the bulk's single defects set at the exact composition. δD is its number per area in equilibrium, with its vibrations' entropy, times its diffusion coefficient and an atom's volume, on a terrace with no steps or thermal expansion. Neither δD nor the activation energy is given where it forms for under 0.15 eV in this slab, since a face with so cheap a defect wouldn't stay in this form. Rates are from classical harmonic transition-state theory, with the forms in equilibrium with each other, and are poor for barriers under about 0.15 eV. All methods use r²SCAN's vibrations of all the free atoms, in which any mode under 0.9 THz counts as that, but for a saddle's unstable one. Diffusion is that of a walk on the listed hops. A hop with no prefactor of its own takes that of r²SCAN's limiting one, and a form with no vibrations of its own takes the entropy of r²SCAN's lowest. The walk's count of parallel paths can be threefold off. The temperatures stand for a working chip, an accelerated test and the hottest step in making its wiring, at zero pressure. The current's force isn't calculated here. Lengths are in Å, volumes in Å³, charges in e and moments in μB. Bader charges are rough, and are left out where the program found their basins unstable.", "search": {"about": "The potential tried the extra atom's hops, alone and in exchange with a neighbour. The defect could have at most two further misplaced atoms or empty sites, within about 5 Å, and no deeper than 1.6 Å, not counting any rise of the reconstruction. That width left out its displaced neighbours. It sought no saddle over 7 eV. r²SCAN screened the likely hops by single points, and refined the lowest routes by climbing-image elastic bands.", "on the potential": {"forms": 9, "elastic bands": 106}, "in r²SCAN": {"single points": 18, "relaxations": 5, "elastic bands": 8}}, "supercell": [[12.3592, 0.0, 0.0], [6.1796, 11.0889, 0.0], [0.0, 0.0, 24.0]], "top layers of the clean face, in r²SCAN": {"Si": {"mean Bader charge": 0.66}, "Rh": {"mean Bader charge": -0.86}}, "forms, with energies over each method's lowest": [{"form": 1, "energy, eV": {"r²SCAN": 0.0, "PBEsol": 0.0, "RPBE": 0.0}, "in r²SCAN": {"parts": [{"part": "Si adatom", "height over the top": 0.18, "straight beneath": "Si, 6.5 down", "neighbours": {"Si": "1 at 2.29", "Rh": "2 at 2.44, 2 at 2.52"}, "Bader charge": 0.36}], "structure": {"elements, in order": "Si24Rh16Si25Rh32", "positions": [[13.1317, 4.5255, 6.5], [3.8623, 4.5255, 6.5], [13.1317, 1.7532, 8.9638], [3.8623, 1.7532, 8.9638], [2.3174, 3.7912, 9.6893], [5.4072, 3.7912, 9.6893], [6.9521, 4.5255, 6.5], [10.0419, 4.5255, 6.5], [6.9521, 1.7532, 8.9638], [10.0419, 1.7532, 8.9638], [8.497, 3.7912, 9.6893], [11.5868, 3.7912, 9.6893], [6.9521, 10.0699, 6.5], [10.0419, 10.0699, 6.5], [6.9521, 7.2976, 8.9638], [10.0419, 7.2976, 8.9638], [8.497, 9.3356, 9.6893], [11.5868, 9.3356, 9.6893], [13.1317, 10.0699, 6.5], [16.2215, 10.0699, 6.5], [13.1317, 7.2976, 8.9638], [16.2215, 7.2976, 8.9638], [14.6766, 9.3356, 9.6893], [5.4072, 9.3356, 9.6893], [2.3174, 2.7837, 7.4292], [5.4072, 2.7837, 7.4292], [2.3174, 0.0115, 8.0346], [5.4072, 0.0115, 8.0346], [8.497, 2.7837, 7.4292], [11.5868, 2.7837, 7.4292], [8.497, 0.0115, 8.0346], [11.5868, 0.0115, 8.0346], [8.497, 8.3281, 7.4292], [11.5868, 8.3281, 7.4292], [8.497, 5.5559, 8.0346], [11.5868, 5.5559, 8.0346], [14.6766, 8.3281, 7.4292], [5.4072, 8.3281, 7.4292], [14.6766, 5.5559, 8.0346], [5.4072, 5.5559, 8.0346], [2.3063, 1.0206, 12.1304], [5.4182, 1.0202, 12.131], [13.1243, 4.469, 12.9189], [3.8622, 4.5028, 12.7981], [13.0862, 1.6295, 15.0634], [3.8623, 4.0075, 15.4297], [8.5157, 1.0403, 12.1383], [11.5679, 1.0406, 12.1384], [6.9594, 4.4688, 12.918], [10.0418, 4.5517, 12.7617], [6.9978, 1.6276, 15.0627], [10.0414, 3.9901, 15.2389], [8.5001, 6.5945, 12.1342], [11.584, 6.5945, 12.1341], [6.9571, 10.0183, 12.9447], [10.0415, 10.0844, 12.7814], [6.9143, 7.1347, 15.095], [10.0411, 9.3624, 15.2467], [14.6886, 6.5692, 12.1497], [5.3949, 6.569, 12.1496], [13.1269, 10.0189, 12.9465], [16.2223, 10.0774, 12.7633], [13.1695, 7.1357, 15.0929], [16.2226, 9.4826, 15.2347], [3.8618, 1.7138, 15.4215], [6.9424, 11.0571, 10.6503], [10.042, 11.0597, 10.6011], [13.1242, 2.7432, 11.1968], [3.8625, 2.7417, 11.1807], [2.3067, 2.7699, 13.7471], [5.4189, 2.7698, 13.7474], [2.3996, 0.0444, 14.4174], [5.3233, 0.044, 14.4179], [13.1413, 11.0571, 10.6506], [16.2216, 11.0631, 10.5888], [6.9595, 2.7432, 11.1963], [10.0418, 2.7548, 11.19], [8.5403, 2.8059, 13.7934], [11.5425, 2.8058, 13.7936], [8.5102, 0.0018, 14.3072], [11.5763, 0.0016, 14.3072], [6.9506, 5.518, 10.6409], [10.042, 5.5277, 10.5887], [6.9449, 8.2901, 11.2035], [10.0417, 8.2976, 11.207], [8.4748, 8.3633, 13.8169], [11.6074, 8.3633, 13.8167], [8.4927, 5.5686, 14.2996], [11.5903, 5.5688, 14.2999], [13.1332, 5.518, 10.6409], [3.8621, 5.5159, 10.6015], [13.1388, 8.2904, 11.204], [16.2216, 8.2883, 11.1958], [14.698, 8.3369, 13.806], [5.3877, 8.3366, 13.8062], [14.6869, 5.5284, 14.323], [5.3977, 5.5281, 14.3226]]}}}, {"form": 2, "energy, eV": {"r²SCAN": 0.15, "PBEsol": 0.16, "RPBE": 0.12}, "in r²SCAN": {"parts": [{"part": "Si adatom", "height over the top": 0.25, "straight beneath": "no atom", "neighbours": {"Si": "1 at 2.30, 1 at 2.67", "Rh": "2 at 2.43, 2 at 2.61"}}], "its vibrations' entropy over form 1's, in k": -1.7, "its share of these defects at 300 °C": 0.01}}, {"form": 3, "energy, eV": {"r²SCAN": 0.41, "PBEsol": 0.55, "RPBE": 0.37}, "in r²SCAN": {"parts": [{"part": "Si adatom", "height over the top": 0.83, "straight beneath": "no atom", "neighbours": {"Si": "1 at 2.30, 1 at 2.39", "Rh": "1 at 2.48, 1 at 2.55"}}]}}, {"form": 4, "energy, eV": {"r²SCAN": 0.89, "PBEsol": 0.95, "RPBE": 0.76}, "in r²SCAN": {"parts": [{"part": "Si adatom", "height over the top": 0.11, "straight beneath": "no atom", "neighbours": {"Si": "1 at 2.39, 1 at 2.63", "Rh": "1 at 2.41, 3 at 2.50"}}], "dumbbell": "Si and Si share Si's site, 2.39 Å apart.", "other atoms far off any site, with that distance": [["Si", 1.83]]}}], "hops, with energies likewise": [{"hop": 1, "from form": 3, "to form": 2, "moves": ["Si goes 1.24 Å"], "saddle, eV": {"r²SCAN": 0.54, "PBEsol": 0.58}}, {"hop": 2, "from form": 3, "to form": 1, "moves": ["Si goes 2.91 Å"], "saddle, eV": {"r²SCAN": 0.69, "PBEsol": 0.89, "RPBE": 0.62}, "r²SCAN Vineyard prefactor from form 1, THz": 1.2}, {"hop": 3, "from form": 2, "to form": 4, "moves": ["Si goes 1.74 Å, from Si's site to off the sites"], "saddle, eV": {"r²SCAN": 1.09, "PBEsol": 1.1, "RPBE": 0.94}}, {"hop": 4, "from form": 1, "to form": 4, "moves": ["Si goes 2.13 Å, from Si's site to off the sites", "Si goes 1.64 Å"], "saddle, eV": {"r²SCAN": 1.14, "PBEsol": 1.24, "RPBE": 1.01}}, {"hop": 5, "from form": 1, "to form": 3, "moves": ["Si goes 4.13 Å"], "saddle, eV": {"r²SCAN": 1.41, "PBEsol": 1.54, "RPBE": 1.25}, "r²SCAN Vineyard prefactor from form 1, THz": 7.6}, {"hop": 6, "from form": 1, "to form": 1, "moves": ["Si goes 3.25 Å, from off the sites to Si's site", "Si goes 2.11 Å, from Si's site to off the sites"], "saddle, eV": {"r²SCAN": 1.5, "PBEsol": 1.56, "RPBE": 1.35}, "r²SCAN Vineyard prefactor from form 1, THz": 6.9}], "directions": {"along [010]": {"the hops in one period of r²SCAN's route, each in some orientation and sense": [2, 2, 1, 1], "limiting hop": {"r²SCAN": 2, "PBEsol": 2, "RPBE": 2}, "migration barrier, eV": {"r²SCAN": 0.69, "PBEsol": 0.89, "RPBE": 0.62, "spread": "0.27 eV, or 37% of their mean size"}, "activation energy, with its formation, eV": {"r²SCAN": 1.17, "PBEsol": 1.32, "RPBE": 1.07, "spread": "0.25 eV, or 21% of their mean size"}, "rates": {"r²SCAN unstable mode, i THz": 2.7, "r²SCAN Vineyard prefactor from form 1, in the fixed cell, THz": 1.2, "log10 of the passages over one such saddle each way, per second, over the number of defects in the lowest form": {"100 °C": {"r²SCAN": 2.7, "PBEsol": 0.0, "RPBE": 3.7, "spread": 3.7}, "300 °C": {"r²SCAN": 6.0, "PBEsol": 4.2, "RPBE": 6.6, "spread": 2.4}, "400 °C": {"r²SCAN": 6.9, "PBEsol": 5.4, "RPBE": 7.4, "spread": 2.0}}}, "log10 of the defect's own diffusion coefficient at 300 °C, in cm²/s": {"r²SCAN": -8.8, "PBEsol": -10.5, "RPBE": -8.1}, "log10 of δD, in cm³/s": {"100 °C": {"r²SCAN": -25.9, "PBEsol": -27.9, "RPBE": -24.6, "spread": 3.3}, "300 °C": {"r²SCAN": -20.4, "PBEsol": -21.7, "RPBE": -19.5, "spread": 2.2}, "400 °C": {"r²SCAN": -18.9, "PBEsol": -20.0, "RPBE": -18.1, "spread": 1.9}}, "limiting saddle, in r²SCAN": {"moving atoms": [{"element": "Si", "off the straight line": 0.56, "neighbours": {"Si": "1 at 2.28, 1 at 2.30", "Rh": "1 at 2.54"}, "Bader charge": -0.01}], "structure": {"elements, in order": "Si24Rh16Si25Rh32", "positions": [[13.1317, 4.5255, 6.5], [3.8623, 4.5255, 6.5], [13.1317, 1.7532, 8.9638], [3.8623, 1.7532, 8.9638], [2.3174, 3.7912, 9.6893], [5.4072, 3.7912, 9.6893], [6.9521, 4.5255, 6.5], [10.0419, 4.5255, 6.5], [6.9521, 1.7532, 8.9638], [10.0419, 1.7532, 8.9638], [8.497, 3.7912, 9.6893], [11.5868, 3.7912, 9.6893], [6.9521, 10.0699, 6.5], [10.0419, 10.0699, 6.5], [6.9521, 7.2976, 8.9638], [10.0419, 7.2976, 8.9638], [8.497, 9.3356, 9.6893], [11.5868, 9.3356, 9.6893], [13.1317, 10.0699, 6.5], [16.2215, 10.0699, 6.5], [13.1317, 7.2976, 8.9638], [16.2215, 7.2976, 8.9638], [14.6766, 9.3356, 9.6893], [5.4072, 9.3356, 9.6893], [2.3174, 2.7837, 7.4292], [5.4072, 2.7837, 7.4292], [2.3174, 0.0115, 8.0346], [5.4072, 0.0115, 8.0346], [8.497, 2.7837, 7.4292], [11.5868, 2.7837, 7.4292], [8.497, 0.0115, 8.0346], [11.5868, 0.0115, 8.0346], [8.497, 8.3281, 7.4292], [11.5868, 8.3281, 7.4292], [8.497, 5.5559, 8.0346], [11.5868, 5.5559, 8.0346], [14.6766, 8.3281, 7.4292], [5.4072, 8.3281, 7.4292], [14.6766, 5.5559, 8.0346], [5.4072, 5.5559, 8.0346], [2.3212, 1.0436, 12.1475], [5.3983, 1.0401, 12.1496], [13.1196, 4.47, 12.9028], [3.8699, 4.5249, 12.7973], [13.1211, 1.627, 15.0994], [3.7158, 3.9436, 15.3179], [8.516, 1.0287, 12.1197], [11.5815, 1.0357, 12.1382], [6.9557, 4.4237, 12.9526], [10.0342, 4.5343, 12.7669], [7.0592, 1.7051, 15.1742], [10.0535, 3.9654, 15.2321], [8.5023, 6.5887, 12.1572], [11.5699, 6.5976, 12.1367], [6.957, 9.9814, 12.9424], [10.0547, 10.0964, 12.7926], [6.9435, 7.1486, 15.1106], [10.0631, 9.5508, 15.2516], [14.6835, 6.5769, 12.1318], [5.4051, 6.5599, 12.1656], [13.1274, 10.0015, 12.9304], [16.2221, 10.0741, 12.7699], [13.1387, 7.1723, 15.0955], [16.2032, 9.5046, 15.2257], [5.4314, 2.8376, 16.3383], [6.9604, 11.0538, 10.6482], [10.0387, 11.0646, 10.6001], [13.1269, 2.7409, 11.1911], [3.8616, 2.754, 11.1922], [2.2655, 2.8186, 13.7798], [5.3475, 2.7972, 13.7968], [2.3057, 0.022, 14.3127], [5.447, 0.0507, 14.333], [13.1238, 11.0566, 10.6456], [16.2313, 11.0595, 10.5881], [6.948, 2.7401, 11.2074], [10.0519, 2.7499, 11.1802], [8.5943, 2.7816, 13.7596], [11.5912, 2.8033, 13.7927], [8.4919, 0.0194, 14.3009], [11.5866, 0.0106, 14.2998], [6.9574, 5.5141, 10.6494], [10.0312, 5.5263, 10.5953], [6.9526, 8.2822, 11.2096], [10.0362, 8.3038, 11.202], [8.5185, 8.3458, 13.8285], [11.5772, 8.3632, 13.8143], [8.4932, 5.5515, 14.315], [11.5847, 5.5707, 14.2932], [13.1201, 5.5168, 10.633], [3.8727, 5.5232, 10.6013], [13.1273, 8.2881, 11.1996], [16.231, 8.2891, 11.1934], [14.6858, 8.3482, 13.7901], [5.3846, 8.3257, 13.8163], [14.6503, 5.5693, 14.3044], [5.4118, 5.5223, 14.3545]]}}}, "across [010]": {"the hops in one period of r²SCAN's route, each in some orientation and sense": [5, 2], "limiting hop": {"r²SCAN": 5, "PBEsol": 5, "RPBE": 5}, "migration barrier, eV": {"r²SCAN": 1.41, "PBEsol": 1.54, "RPBE": 1.25, "spread": "0.30 eV, or 21% of their mean size"}, "activation energy, with its formation, eV": {"r²SCAN": 1.89, "PBEsol": 1.97, "RPBE": 1.7, "spread": "0.27 eV, or 14% of their mean size"}, "rates": {"r²SCAN unstable mode, i THz": 2.4, "r²SCAN Vineyard prefactor from form 1, in the fixed cell, THz": 7.6, "log10 of the passages over one such saddle each way, per second, over the number of defects in the lowest form": {"100 °C": {"r²SCAN": -6.2, "PBEsol": -7.9, "RPBE": -4.0, "spread": 3.9}, "300 °C": {"r²SCAN": 0.5, "PBEsol": -0.7, "RPBE": 1.9, "spread": 2.6}, "400 °C": {"r²SCAN": 2.3, "PBEsol": 1.3, "RPBE": 3.5, "spread": 2.2}}}, "log10 of the defect's own diffusion coefficient at 300 °C, in cm²/s": {"r²SCAN": -13.7, "PBEsol": -14.8, "RPBE": -12.3}, "log10 of δD, in cm³/s": {"100 °C": {"r²SCAN": -34.2, "PBEsol": -35.2, "RPBE": -31.7, "spread": 3.5}, "300 °C": {"r²SCAN": -25.3, "PBEsol": -25.9, "RPBE": -23.7, "spread": 2.2}, "400 °C": {"r²SCAN": -22.9, "PBEsol": -23.4, "RPBE": -21.5, "spread": 1.9}}, "limiting saddle, in r²SCAN": {"moving atoms": [{"element": "Si", "off the straight line": 0.93, "neighbours": {"Rh": "1 at 2.42", "Si": "1 at 2.44, 1 at 2.65"}, "Bader charge": 0.24}], "structure": {"elements, in order": "Si24Rh16Si25Rh32", "positions": [[13.1317, 4.5255, 6.5], [3.8623, 4.5255, 6.5], [13.1317, 1.7532, 8.9638], [3.8623, 1.7532, 8.9638], [2.3174, 3.7912, 9.6893], [5.4072, 3.7912, 9.6893], [6.9521, 4.5255, 6.5], [10.0419, 4.5255, 6.5], [6.9521, 1.7532, 8.9638], [10.0419, 1.7532, 8.9638], [8.497, 3.7912, 9.6893], [11.5868, 3.7912, 9.6893], [6.9521, 10.0699, 6.5], [10.0419, 10.0699, 6.5], [6.9521, 7.2976, 8.9638], [10.0419, 7.2976, 8.9638], [8.497, 9.3356, 9.6893], [11.5868, 9.3356, 9.6893], [13.1317, 10.0699, 6.5], [16.2215, 10.0699, 6.5], [13.1317, 7.2976, 8.9638], [16.2215, 7.2976, 8.9638], [14.6766, 9.3356, 9.6893], [5.4072, 9.3356, 9.6893], [2.3174, 2.7837, 7.4292], [5.4072, 2.7837, 7.4292], [2.3174, 0.0115, 8.0346], [5.4072, 0.0115, 8.0346], [8.497, 2.7837, 7.4292], [11.5868, 2.7837, 7.4292], [8.497, 0.0115, 8.0346], [11.5868, 0.0115, 8.0346], [8.497, 8.3281, 7.4292], [11.5868, 8.3281, 7.4292], [8.497, 5.5559, 8.0346], [11.5868, 5.5559, 8.0346], [14.6766, 8.3281, 7.4292], [5.4072, 8.3281, 7.4292], [14.6766, 5.5559, 8.0346], [5.4072, 5.5559, 8.0346], [2.321, 1.0389, 12.0671], [5.4007, 1.0343, 12.1349], [13.1235, 4.428, 12.9415], [3.8521, 4.5316, 12.775], [13.2063, 1.5686, 15.2696], [3.8534, 3.9549, 15.2261], [8.5008, 1.0354, 12.1558], [11.5882, 1.0447, 12.1547], [6.9598, 4.4469, 12.9351], [10.0673, 4.5143, 12.7929], [6.933, 1.6084, 15.0924], [10.0518, 3.9486, 15.2484], [8.5195, 6.5892, 12.1562], [11.5722, 6.6018, 12.1676], [6.9573, 10.0001, 12.8668], [10.0296, 10.0796, 12.7586], [6.9464, 7.1796, 15.0984], [9.9762, 9.5479, 15.3613], [14.6822, 6.5881, 12.1403], [5.3959, 6.5747, 12.1305], [13.1133, 9.9902, 12.9691], [16.2359, 10.0833, 12.7826], [13.1289, 7.1992, 15.0775], [16.2536, 9.5279, 15.2381], [2.0608, -0.3681, 16.6165], [6.9206, 11.0557, 10.6003], [10.0712, 11.0681, 10.5615], [13.1165, 2.7453, 11.1978], [3.8729, 2.7492, 11.1998], [2.3132, 2.7875, 13.8195], [5.389, 2.798, 13.7999], [2.3114, 0.0296, 14.242], [5.3635, 0.0232, 14.3119], [13.1431, 11.0545, 10.6509], [16.215, 11.0695, 10.6053], [6.9595, 2.7392, 11.2042], [10.0406, 2.7441, 11.2099], [8.5136, 2.7989, 13.8206], [11.6186, 2.7766, 13.8733], [8.4995, 0.0114, 14.3158], [11.664, 0.0035, 14.3093], [6.969, 5.5101, 10.6511], [10.0504, 5.513, 10.6084], [6.9544, 8.2748, 11.1984], [10.0389, 8.2944, 11.1932], [8.4899, 8.3564, 13.8174], [11.5196, 8.3552, 13.8468], [8.5006, 5.5624, 14.3104], [11.5976, 5.5577, 14.3207], [13.1151, 5.5202, 10.658], [3.8544, 5.519, 10.5949], [13.1272, 8.288, 11.2197], [16.2204, 8.297, 11.1893], [14.7098, 8.3447, 13.8089], [5.3965, 8.3403, 13.7851], [14.6573, 5.5544, 14.3016], [5.4119, 5.5577, 14.2968]]}}}}, "for reference, copper's adatom on (111), calculated alike": {"migration barrier, eV": {"r²SCAN": 0.05, "PBEsol": 0.05, "RPBE": 0.05}, "activation energy, with its formation, eV": {"r²SCAN": 0.94, "PBEsol": 0.99, "RPBE": 0.75}}, "doubts": ["Some of these results are doubtful; see the notes after them."], "notes_on_the_results": {"doubts": ["In r²SCAN the Si vacancy on (001) forms for under 0.15 eV, so in equilibrium this face wouldn't stay in this form."]}, "run_times": ["r²SCAN relaxation of the crystal, and its stresses in each functional, in the DFT code (8 atoms): 112 s on 16 vCPUs (AMD EPYC).", "r²SCAN relaxation of the clean face in the DFT code (24 atoms): 13 s on 16 vCPUs (AMD EPYC).", "r²SCAN relaxation, 6 runs (96 to 97 atoms): 10 to 18 s each on one H100.", "r²SCAN single point, with a search for lower electronic states, in the DFT code, 11 runs (96 to 97 atoms): 30 to 64 s each on one H100.", "PBEsol single point, with a search for lower electronic states, in the DFT code, 11 runs (96 to 97 atoms): 17 to 24 s each on one H100.", "RPBE single point, with a search for lower electronic states, in the DFT code, 11 runs (96 to 97 atoms): 19 to 24 s each on one H100.", "r²SCAN vibrations in the DFT code (96 atoms): 70 s on one H100.", "search for forms and paths on a learned potential, 2 runs (97 atoms): 824 to 1,085 s each on 16 vCPUs (Intel Xeon).", "r²SCAN single points on proposed structures in the DFT code, 4 runs (97 atoms): 17 to 25 s each on one H100.", "r²SCAN climbing-image elastic band in the DFT code, 8 runs (97 atoms): 25 to 47 s each on one H100.", "r²SCAN vibrations, for some of the atoms, in the DFT code, 11 runs (97 atoms): 88 to 127 s each on one H100."]}